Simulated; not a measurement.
{"formula": "BeAs2", "space_group": "C2/c", "property": "point defect", "of": {"defect": "Si on As's site", "site": ["As", "8f", 0.2381, 0.3122, 0.2504]}, "method": {"name": "r²SCAN supercell at one k-point, searched from several starting structures in PBEsol, corrected for its size, and set against HSE06's band edges", "program": "VASP 6.6.1, with our DFT code for the band edges and the permittivity, and pydefect 0.10.1 for the correction", "known_error": "Twenty-four acceptors' levels were 0.26 eV from measured ones on average, and mostly too deep; formation energies were 0.5 eV off for Schottky and Frenkel pairs, nearly all in halides, and a like calculation of neutral oxygen vacancies was 0.8 eV off."}, "notes": ["Charges from +1 to −1 were calculated, in a supercell of 48 atoms whose images lie 9.9 Å apart. There, at one mean-value k-point, away from Γ, VASP relaxed ten defect structures with PBEsol, and then, with r²SCAN, the best at each charge that the defect held. A relaxation stops, often at its first step in the second functional, once it is predicted to gain under 4 meV more in the first or 8 meV in the second, and that gain is counted. One that runs out of steps may have up to 50 meV left. The size correction (after Kumagai and Oba) uses a static permittivity of 11.5 to 12.0 by axis. Of three sites it is on the one that is lowest at a charge of −1, by 0.04 and 0.22 eV in PBEsol. Its other charges were started only there, and on another site its levels may differ. Of the five sites that As has, only three were calculated.", "Only the nearest neighbours are listed, so longer bonds may be left out."], "values": {"host_band_gap_eV": 1.01, "stable_charges": [0, -1], "transition_levels": [{"charges": "0/-1", "above_valence_band_eV": 0.03, "below_conduction_band_eV": 0.98, "kind": "shallow acceptor"}], "formation_energy_with_fermi_level_at_valence_band_top_eV": {"0": 1.55, "-1": 1.58}, "formation_energy_with_fermi_level_in_mid_gap_eV": 1.08, "growth_for_these_energies": {"favours_the_defect": "most", "chemical_potentials_from_elements_at_0_K_eV": {"Si": -0.47, "As": -0.31}, "in_equilibrium_with": ["solid Be₃As₂ from our own calculations", "solid BeSiAs₂ from the Materials Project"]}}, "structure": {"cell": {"a": 10.694, "b": 10.692, "c": 8.369, "beta": 108.61}, "sites": [["Be", "8f", 0.0826, 0.1862, 0.0755], ["Be", "8f", 0.17, 0.4389, 0.4242], ["As", "4e", 0, 0.0746, 0.25], ["As", "4e", 0, 0.5503, 0.25], ["As", "8f", 0.0798, 0.3125, 0.5705], ["As", "8f", 0.1691, 0.0627, 0.9273], ["As", "8f", 0.2381, 0.3122, 0.2504]], "relaxed_in": "r²SCAN", "starting_structure": "a guess, made by putting other elements into another crystal's structure, and relaxing or resizing it with learned potentials"}, "ground_state": {"method": "r²SCAN", "program": "our DFT code", "energy_above_hull_meV_per_atom": 0, "magnetic_order": "none"}, "notes_on_the_results": {"notes": ["Aligned by the mean electrostatic potential, HSE06's valence-band top lies 0.23 eV below r²SCAN's, and its conduction-band bottom 0.16 eV above r²SCAN's, whose gap is 0.63 eV with the supercell's settings. Unless it is said below, a deep level stays put while those edges move, so its depth changes by that edge's shift.", "The level (0/−1) is shallow: no deeper state of its hole was found by a search that began in PBEsol, and a hydrogen-like model with a calculated band mass of 0.3 free-electron masses binds it by roughly 0.029 eV.", "At a charge of −1, it has 2 Be at 2.25 Å and 2 As at 2.37 Å, where As had 2 Be at 2.27 Å and 2 As at 2.44 Å.", "The remaining notes are on the crystal's structure and ground state.", "At its size, the gap in r²SCAN is typically 20 to 40% too narrow, by our tests, and can be under half the real one."]}, "run_times": {"this_property": ["Our DFT code, r²SCAN single point (24 atoms, 18 k-points): 17 s on 4 vCPUs (AMD EPYC).", "Our DFT code, HSE06 single point with band energies, 2 runs (24 atoms, 45 k-points): 4.1 min (bands at 2 k-points) and 4.5 min (bands at 1 k-point) on 32 vCPUs (AMD EPYC).", "Our DFT code, r²SCAN single point with band energies (24 atoms, 45 k-points, bands at 4 k-points): 12 s on 16 vCPUs (AMD EPYC).", "Our DFT code, r²SCAN DFPT Γ-point phonons, permittivity and Born charges with their ground state (24 atoms, 100 k-points, further k-points of its own for the field's response): 5.8 min on 16 vCPUs (AMD EPYC).", "pydefect, finite-size charge corrections, 9 runs: 2 s each on 4 vCPUs (Intel Xeon), summing to 18 s.", "Its runs, timed or not, include those on the perfect crystal, and any on an element, but not those behind its hull of competing phases."]}}